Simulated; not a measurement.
{"formula": "CrSI", "space_group": "Pmmn", "property": "one free layer's structure and bands, and the energy to peel it off the crystal", "method": {"name": "r²SCAN+rVV10, with HSE06 for the gap that is marked so", "program": "dft", "known_error": "Layers with moments or a Hubbard U are all but untested against measurement, and in our tests of r²SCAN+rVV10 on others its exfoliation energies lay within the wide scatter of measurements for three crystals and 35% under the one measurement for a fourth, the gaps of 11 monolayers were on average a fifth narrower than tunnelling spectra give on a substrate (which itself narrows them), and the ionisation energies of three dichalcogenides were within 0.15 eV of the usual values on a substrate, so that with the narrow gaps their affinities came out 0.4 to 0.6 eV too large, while wide-gap BN's ionisation energy was 1.5 eV too small. Those tests were all without HSE06."}, "notes": ["X lies along the layer's a, and Y along its b.", "The layer's other figures leave out spin–orbit coupling.", "The free layer keeps the order of spins that it has within the crystal, and no other was tried.", "The shortest contact between the crystal's layers is I–I.", "The layer was relaxed with about 14 Å of vacuum between its images, keeping its symmetry, and wasn't tested for distortions or unstable vibrations. Its cell is converged to about 0.3% by its stress, with any steps made between relaxations in fixed cells.", "The space group and the ground state are the bulk crystal's, as are the sizes of the errors in the later notes, though their warnings about the method hold for the layer too.", "The remaining notes are on the crystal's structure and ground state.", "Without a U, the gap in r²SCAN+rVV10 of a compound with moments on an open d shell can be several times too narrow.", "With spin–orbit coupling a gap in r²SCAN+rVV10 is usually too narrow, so it needn't be nearer the real one than the gap without.", "r²SCAN+rVV10 can choose the wrong magnetic order, or give one to a crystal that really has none."], "caution": "Some of these results are doubtful; see the notes after them.", "structure": {"free_layer": {"layer_group_in_its_standard_setting": "pmmn", "cell": {"a": 3.689, "b": 4.715, "gamma": 90.0}, "columns": ["element", "x", "y", "height_Å", "moment_within_its_sphere_μB"], "atoms": [["Cr", 0.75, 0.75, -1.0, 2.8], ["Cr", 0.25, 0.25, 1.0, 2.8], ["S", 0.75, 0.25, -0.559, -0.11], ["S", 0.25, 0.75, 0.559, -0.11], ["I", 0.25, 0.75, -2.981, -0.03], ["I", 0.75, 0.25, 2.981, -0.03]], "relaxed_in": "r²SCAN+rVV10"}, "bulk_crystal": {"origin_choice": 2, "cell": {"a": 3.689, "b": 4.715, "c": 8.833}, "sites": [["Cr", "2a", 0.25, 0.25, 0.1127], ["S", "2b", 0.25, 0.75, 0.0638], ["I", "2b", 0.25, 0.75, 0.6632]], "relaxed_in": "r²SCAN+rVV10", "starting_structure": "a calculated one, made by putting other elements into a structure from the Materials Project or the Crystallography Open Database and relaxing it with the learned potential PET-OMat"}}, "values": {"exfoliation_energy_meV_per_Å2": 15.6, "exfoliation_energy_meV_per_atom": 45, "layer_band_gap_eV": 0.95, "layer_gap_is_direct": false, "layer_least_direct_gap_within_one_spin_eV": 1.05, "layer_valence_top_at": "Γ", "layer_conduction_bottom_at": "X", "layer_band_gap_hse06_eV": 1.47, "layer_band_gap_with_spin_orbit_eV": 0.78, "layer_ionisation_energy_eV": 6.01, "layer_electron_affinity_eV": 5.07, "layer_magnetic_order": "ferromagnetic", "layer_net_moment_μB_per_formula_unit": 3.0, "layer_thickness_between_outermost_nuclei_Å": 5.96, "layer_strain_when_freed_percent": 0.0, "layer_spacing_in_the_crystal_Å": 8.83, "shortest_contact_between_layers_Å": 4.16}, "ground_state": {"method": "r²SCAN+rVV10", "program": "dft", "energy_above_hull_meV_per_atom": 11, "magnetic_order": "ferromagnetic", "kind_of_order_is_decided_in_this_method": false}, "notes_on_the_results": {"notes": ["Where the edges lie is less sure than the gap, since other valleys may come close.", "In HSE06, by the DFT code, at the same positions and without spin–orbit coupling, the layer's gap is 1.47 eV. The crystal's gap in HSE06 is 1.36 eV.", "In the DFT code's r²SCAN+rVV10, the layer's gap is 0.78 eV with spin–orbit coupling and 0.95 eV without. The run with the coupling was started with the spins along the layer's normal.", "The remaining notes are on the crystal's structure and ground state.", "The magnetic order is undecided, since the lowest states are too close to rank with confidence.", "The gap depends on the order: in r²SCAN+rVV10 and on the same k-points, another state, with opposed spins and no net moment, has a gap that is 0.17 eV wider."]}, "run_times": {"this_property": ["r²SCAN+rVV10 single point (6 atoms, 315 k-points, spin-polarised): 3 s on one H100 GPU.", "r²SCAN+rVV10 single point (6 atoms, 63 k-points, spin-polarised, cell with vacuum): 10 s on 16 vCPUs (Intel Xeon).", "r²SCAN+rVV10 single point, 3 runs (6 atoms, spin-polarised): from 14 s (63 k-points, cell with vacuum) to 47 s (315 k-points) on 4 vCPUs (Intel Xeon 6975P-C), summing to 88 s.", "r²SCAN+rVV10 relaxation in a fixed cell, 3 runs (6 atoms, 63 k-points, spin-polarised, cell with vacuum, 4 steps): 14 to 28 s each on 4 vCPUs (Intel Xeon 6975P-C), summing to 66 s.", "r²SCAN+rVV10 single point with band energies, 2 runs (6 atoms, 63 k-points, bands at 83 k-points, spin-polarised, cell with vacuum): 15 to 32 s each on 16 vCPUs.", "r²SCAN+rVV10 single point with band energies, 3 runs (6 atoms, spin-polarised, cell with vacuum): from 15 s (36 k-points, bands at 18 k-points) to 46 s (63 k-points, bands at 34 k-points) on 4 vCPUs, summing to 80 s.", "HSE06 single point with band energies, 2 runs (6 atoms, spin-polarised): 15 s (30 k-points, bands at 4 k-points, cell with vacuum) and 16 s (64 k-points, bands at 3 k-points) on 16 vCPUs (AMD EPYC).", "r²SCAN+rVV10+SOC single point with band energies (6 atoms, 36 k-points, bands at 18 k-points, cell with vacuum): 46 s on 4 vCPUs (Intel Xeon 6975P-C).", "r²SCAN+rVV10+SOC single point with band energies (6 atoms, 36 k-points, with a search for the band edges over many further k-points, cell with vacuum): 3 s on one H100 GPU.", "Together these used 42 vCPU-minutes and 6 s of an H100."]}}